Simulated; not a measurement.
{"formula": "Sr8P5Cl", "space_group": "I-4", "property": "relaxed structure and formation energy", "method": {"name": "r²SCAN+rVV10", "program": "dft"}, "notes": ["A learned potential took the relaxation's first steps, and DFT finished it. No distortion of lower symmetry was looked for, except any that an order of spins or orbitals brings, so the crystal may be unstable against one.", "The hull is built from a list of measured and predicted phases of these elements, in the same method. Most of those were relaxed by a learned potential and then loosely by DFT, which in a few left the potential's cell as it was.", "A label such as Sr1 counts that element's sites, in the structure's order.", "The formation energy is relative to fcc Sr (ferromagnetic in r²SCAN+rVV10, unlike the real metal; the moments lower that metal by about 8 meV per Sr atom), black P (measured enthalpies usually start from red P or else from white P, which lies higher) and Cl₂ molecules.", "Our list of phases has no other structure of this formula, so none was compared.", "The gap in r²SCAN+rVV10 is typically 20 to 30% too narrow, by our tests."], "structure": {"cell": {"a": 9.237, "c": 9.225}, "sites": [["Sr", "8g", 0.0693, 0.3103, 0.931], ["Sr", "8g", 0.0715, 0.173, 0.3075], ["P", "2a", 0, 0, 0], ["P", "8g", 0.1326, 0.2479, 0.6202], ["Cl", "2c", 0, 0.5, 0.25]], "relaxed_in": "r²SCAN+rVV10", "before_relaxation": {"source": "a calculated one from the Alexandria database", "space_group": "I-4", "cell": {"a": 9.329, "c": 9.319}, "sites": [["Sr", "8g", 0.0669, 0.3072, 0.9283], ["Sr", "8g", 0.0698, 0.1747, 0.3101], ["P", "2a", 0, 0, 0], ["P", "8g", 0.1333, 0.2476, 0.6201], ["Cl", "2c", 0, 0.5, 0.25]]}}, "values": {"formation_energy_eV_per_atom": -1.504, "energy_above_hull_meV_per_atom": 0, "cohesive_energy_eV_per_atom": 3.98, "band_gap_eV": 1.83, "gap_is_direct": true, "least_direct_gap_eV": 1.83, "density_g_per_cm3": 3.76, "volume_Å3_per_atom": 28.11, "magnetic_order": "none", "dimensions_of_bonding": 3, "is_polar": false, "nearest_neighbours_Å": {"Sr–P": 2.98, "Sr–Cl": 3.14}, "neighbours": {"Sr1": "5 P at 2.98 to 3.45 Å and 1 Cl at 3.48 Å [SrP₅Cl octahedron, uneven bonds, angles 77 to 108°]", "Sr2": "5 P at 3.02 to 3.33 Å and 1 Cl at 3.14 Å [SrP₅Cl octahedron, uneven bonds, angles 80 to 109°]", "P1": "8 Sr (4 at 3.01 and 4 at 3.32 Å)", "P2": "8 Sr at 2.98 to 3.45 Å", "Cl": "8 Sr (4 at 3.14 and 4 at 3.48 Å)"}, "shortest_distances_of_other_pairs_Å": {"Sr–Sr": 3.46}, "lowest_mixture_of_other_formulas": [{"formula": "Sr3P2", "space_group": "I-42d", "share_of_atoms": 0.714, "formation_energy_eV_per_atom": -1.271, "structure_is_from": "the Materials Project"}, {"formula": "Sr2PCl", "space_group": "I4_1/amd", "share_of_atoms": 0.286, "formation_energy_eV_per_atom": -1.99, "structure_is_from": "our own calculations"}], "energy_above_that_mixture_meV_per_atom": -28}, "notes_on_the_results": {"notes": ["Through its 5 P and 1 Cl, each Sr shares faces with 5 Sr, edges with 6 Sr, and corners with 15 Sr (Sr–P/Cl–Sr 127 to 163°).", "The relaxed crystal is itself among the listed phases, one from Alexandria.", "No moments survive from a start with parallel spins.", "The band gap is direct, at Γ."], "on_the_method": {"known_error": "On compounds with a large volume per atom in our tests, it missed measured formation enthalpies by 0.06 eV per atom and volumes by 1.7% on average. Its competing phases and elements may have used any of our builds. Put on one zero, their energies agreed within 0.13 meV per atom in nine of ten, but about one magnetic run in fifty ended in another state."}}, "run_times": {"relaxation_and_ground_state": ["The learned potential PET-MAD, first guess at the structure, which DFT may not use (14 atoms): 13 s on 4 vCPUs (AMD EPYC).", "r²SCAN+rVV10 single point, 2 runs (14 atoms): 27 s (96 k-points) and 44 s (3×3×3 k-mesh, spin-polarised) on 4 vCPUs (Intel Xeon).", "r²SCAN+rVV10 relaxation (14 atoms, 3×3×3 k-mesh, 4 steps): 7 s on 16 vCPUs (AMD EPYC).", "r²SCAN+rVV10 single point with band energies (14 atoms, 3×3×3 k-mesh, bands at 44 k-points): 9 s on 16 vCPUs (AMD EPYC).", "r²SCAN+rVV10 single point with band energies (14 atoms, 3×3×3 k-mesh, bands at 3 k-points): 24 s on 4 vCPUs (Intel Xeon).", "Together these used 11 vCPU-minutes."]}}